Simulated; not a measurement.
{"formula": "Zn3BeSe4", "space_group": "P-43m", "property": "point defect", "of": {"defect": "Zn vacancy"}, "method": {"name": "HSE06 supercell at one k-point, with the atoms held where r²SCAN left them after a search in PBEsol, and corrected for its size", "program": "VASP 6.6.1, with our DFT code for the band gap and the permittivities, and pydefect 0.10.1 for the correction", "known_error": "This sort of defect wasn't checked systematically, but donors' levels deeper than 0.1 eV were 0.3 eV from measured ones on average, and anion vacancies' 0.5 eV; it binds localised holes less deeply than our study in r²SCAN, by up to 2 eV in the widest gaps."}, "notes": ["At a charge of 0 or above, the vacancy's holes can bond the anions around it in many ways. So further starting structures brought those anions together, or moved one towards the empty site. The most promising new structures, if any, were also relaxed in r²SCAN, and count where it finds them clearly lower. A still lower one isn't ruled out.", "Only the nearest neighbours are listed, so longer bonds may be left out.", "The remaining notes are on the crystal's structure and ground state.", "The gap in r²SCAN is typically 20 to 30% too narrow, by our tests."], "caution": "Some of these results are doubtful; see the notes after them.", "values": {"host_band_gap_eV": 2.99, "stable_charges": [2, 0, -1, -2], "further_charges_may_be_stable": true, "transition_levels": [{"charges": "+2/0", "above_valence_band_eV": 0.32, "below_conduction_band_eV": 2.66}, {"charges": "0/-1", "above_valence_band_eV": 0.74, "below_conduction_band_eV": 2.25}, {"charges": "-1/-2", "above_valence_band_eV": 0.89, "below_conduction_band_eV": 2.09}]}, "structure": {"cell": {"a": 5.54}, "sites": [["Zn", "3c", 0, 0.5, 0.5], ["Be", "1a", 0, 0, 0], ["Se", "4e", 0.2367, 0.2367, 0.2367]], "relaxed_in": "r²SCAN", "starting_structure": "a calculated one, made by putting other elements into a structure from the Materials Project or the Crystallography Open Database and relaxing it with the learned potential PET-OMat"}, "ground_state": {"method": "r²SCAN", "program": "our DFT code", "energy_above_hull_meV_per_atom": 17, "magnetic_order": "none"}, "notes_on_the_results": {"notes": ["Charges from +4 to −2 were calculated, in a supercell of 48 atoms whose images lie 9.6 Å apart. There, at one mean-value k-point, away from Γ, VASP relaxed 41 defect structures with PBEsol, and then, with r²SCAN, the best at each charge that the defect held. A relaxation stops, often at its first step in the second functional, once it is predicted to gain under 4 meV more in the first or 8 meV in the second, and that gain is counted. One that runs out of steps may have up to 50 meV left. The size correction (after Kumagai and Oba) uses a static permittivity of 9.0.", "VASP then ran HSE06 on five of the defect's structures and on the perfect cell, with the atoms held. Those are the states that were stable in r²SCAN or might become so, and the hybrid hasn't tested any other charge. The valence-band top is the perfect cell's highest level, moved by r²SCAN's step from its k-point to the true top, and the gap of 3.0 eV is HSE06's by our DFT code.", "A hybrid can put a charge's structures and spins in another order than r²SCAN does, and tends to favour bonds between anions. So any other one that r²SCAN had relaxed was to be repeated too, if by r²SCAN's differences of energy it would come within 0.2 eV of being stable in HSE06, within 0.5 eV at a charge that HSE06 hadn't yet run, or within 0.8 eV where it has more such bonds than r²SCAN's choice. That added two runs, at a charge of +2. For the charge of +2, a state with one fewer such bond lies 0.09 eV below the first one that HSE06 ran, and takes its place. r²SCAN had put it about as low as its own choice. Two further states at a charge of +3 and +1 were left out, since r²SCAN holds their carriers only loosely. One of them may be stable all the same.", "As the Fermi level rises through the gap, the defect's charge goes from +2 to 0, then −1, then −2. (+2/0) lies 0.32 eV above the valence-band top and 2.66 eV below the conduction-band bottom. It takes more than one electron at once, and there the charge +1 lies at most 0.32 eV higher (which is what a free hole adds to the charge of 0), so the size of any negative U isn't known. (0/−1) lies 0.74 eV above the valence-band top and 2.25 eV below the conduction-band bottom. (−1/−2) lies 0.89 eV above the valence-band top and 2.09 eV below the conduction-band bottom.", "Counting from the valence-band top, the study from r²SCAN's energies, in the same gap, has (+2/0) at 0.19 eV; (0/−1) unsettled at 0.28 eV; (−1/−2) at 1.12 eV. That study's energy at a charge of −1 isn't plain r²SCAN's, whose self-interaction tends to spread a carrier. The trapped hole's energy is taken from its orbital, as calculated in the same structure without that carrier.", "At a charge of −2, its 4 nearest Se (at first 2.44 Å away) move about 0.1 Å inwards. At a charge of −1, with one unpaired electron and 59% of the atoms' spin on one Se, its 4 nearest Se (at first 2.44 Å away) move by up to 0.1 Å outwards and 0.2 Å inwards. At a charge of 0, its 4 nearest Se (at first 2.44 Å away) move by 0.1 to 0.6 Å inwards, and two Se have formed a bond of 2.42 Å. At a charge of +2, one Se atom nearby moves 2.1 Å, into the empty site, and then has 2 Se at 2.38 Å.", "With self-interaction taken out, the study in r²SCAN traps a hole 1.12 eV from the valence-band top, at a charge of −1. Methods can differ by half an eV or more on such a carrier, even on one structure.", "The charge −1 is stable by only 0.08 eV, which is within this method's error, so it may not be stable at all. HSE06 often makes so wide a gap too narrow, by a few tenths of an eV or, in the widest, by over 2 eV, so levels may lie further from one edge or both than is given, and one just inside the true gap may be missed."]}, "run_times": {"this_property": ["Our DFT code, r²SCAN single point (8 atoms, 54 k-points): 6 s on 4 vCPUs (AMD EPYC).", "Our DFT code, HSE06 single point (8 atoms, 54 k-points): 13 s on 16 vCPUs (AMD EPYC).", "Our DFT code, r²SCAN single point with band energies (8 atoms, 108 k-points, bands at 4 k-points): 8 s on 4 vCPUs (AMD EPYC).", "Our DFT code, r²SCAN DFPT Γ-point phonons, permittivity and Born charges with their ground state (8 atoms, 5×5×5 k-mesh, further k-points of its own for the field's response): 22 s on 16 vCPUs (AMD EPYC).", "pydefect, finite-size charge corrections, 52 runs: 2 to 4 s each on 4 vCPUs, summing to 2.1 min.", "Its runs, timed or not, include those on the perfect crystal, and the semilocal search for the defect's structures."]}}